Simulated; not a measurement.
{"formula": "Cu2Sb", "space_group": "P4/nmm", "property": "relaxed structure and ground state", "method": {"name": "r²SCAN+D3", "program": "dft", "in_general": "The crystal is relaxed with density functional theory in a plane-wave PAW code, using r²SCAN+D3, with spin. That is r²SCAN, a meta-GGA functional, with the D3(BJ) correction for dispersion forces. DFT starts from a learned potential's guess (PET-MAD or PET-OMat) where that lies near the starting structure, and from the starting structure too where the guess goes far. A few collinear magnetic orders are tried wherever a moment survives, and the relaxation keeps the starting symmetry unless such an order lowers it. All this is at 0 K, for perfectly ordered crystals, without zero-point energy, spin–orbit coupling or a Hubbard U. D3 adds an attraction between pairs of atoms, whose strength goes by their elements and their numbers of neighbours. It is used with Becke–Johnson damping and without its three-body term. D4 has one, but its pair terms differ too, since they depend on charges and have other fitted numbers. In the binding between layers, chains or molecules, that difference outweighed the triples in about half of 38 crystals that we compared. For some elements the pairs' strength can change abruptly with the number of neighbours, which put steps of up to 75 meV per atom in the energies of their measured crystals as we scaled the cells. Such steps turned up with Cr, Mn, Fe, Co, Ni, Ge, Mo, Tc, Ru, Pd, In, Sn, W, Re, Tl and Pb, though seldom with some of them."}, "structure": {"origin_choice": 2, "cell": {"a": 3.959, "c": 6.023}, "sites": [["Cu", "2a", 0.75, 0.25, 0], ["Cu", "2c", 0.25, 0.25, 0.2665], ["Sb", "2c", 0.25, 0.25, 0.7002]], "relaxed_in": "r²SCAN+D3", "starting_structure": "a measured one from the Crystallography Open Database", "before_relaxation": {"space_group": "P4/nmm", "origin_choice": 2, "cell": {"a": 4.001, "c": 6.104}, "sites": [["Cu", "2a", 0.75, 0.25, 0], ["Cu", "2c", 0.25, 0.25, 0.27], ["Sb", "2c", 0.25, 0.25, 0.7]]}}, "values": {"volume_Å3_per_atom": 15.73, "density_g_per_cm3": 8.76, "formation_energy_eV_per_atom": 0.029, "band_gap_eV": 0.0, "magnetic_order": "none"}, "measured": ["Measured at an unlisted temperature: a = 4.001 Å and c = 6.104 Å (Zeitschrift für Kristallographie 171, 23, 1985; COD 9008317). The relaxed volume is 3.4% smaller. In the measured cell, the relaxed fractional coordinates put every atom within 0.03 Å of its measured place."], "notes_on_the_results": {"notes": ["Relaxed Cu₂Sb: space group P4/nmm, 6 atoms in the primitive cell, 15.73 Å³ per atom, 8.76 g/cm³", "Neighbours: Cu1 has 8 Cu (4 at 2.55 and 4 at 2.80 Å) and 4 Sb at 2.68 Å [cuboctahedron]. Cu2 has 4 Cu at 2.55 Å and 5 Sb (1 at 2.61 and 4 at 2.81 Å). Sb has 9 Cu (1 at 2.61, 4 at 2.68 and 4 at 2.81 Å). The shortest Sb–Sb distance is 3.69 Å.", "Formation energy: 0.029 eV per atom, from fcc Cu (space group Fm-3m) and rhombohedral Sb (space group R-3m).", "Magnetism: no moments. No lower state came from starting with parallel spins.", "Band gap (r²SCAN+D3): none, so it is a metal. The density of states at the Fermi level, averaged over about 0.1 eV, is 0.26 per eV per atom."]}, "run_times": {"this_calculation": ["r²SCAN+D3 single point, 5 runs (6 atoms): from 6 s (96 k-points, spin-polarised) to 9 s (968 k-points) on 4 vCPUs (AMD EPYC), summing to 36 s.", "r²SCAN+D3 relaxation (6 atoms, 384 k-points, 5 steps): 11 s on 4 vCPUs (AMD EPYC).", "r²SCAN+D3 single point with band energies (6 atoms, 490 k-points, bands at 233 k-points): 10 s on 4 vCPUs (AMD EPYC).", "s-dftd3, D3 dispersion energies at several volumes (6 atoms): 1 s on 4 vCPUs (AMD EPYC).", "Together these used 3.9 vCPU-minutes."]}}